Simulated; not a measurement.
{"formula": "Pd7SnSi2", "space_group": "I4/mmm", "property": "optical response and colour of a metal", "method": {"name": "r²SCAN", "program": "dft", "known_error": "In our tests on 21 metals, its reflectance near 633 nm missed the measured one by 4 percentage points in the median, but by 19 to 28 in copper, TiN and AuAl₂, and in an earlier test by 38 in VN."}, "notes": ["The spectrum is that of independent particles, without local fields or spin–orbit coupling. The free electrons' damping isn't calculated, but taken as 0.1 eV. The transitions between bands are smeared by 0.1 eV, and their lifetimes, which would smooth peaks and dips, are left out.", "A reflectance is a flat surface's at normal incidence, and the colour is that of its mirror reflection in daylight. They and ε are means over polarisations. The film is free-standing and has that mean ε, and the sunlight is AM1.5G. The sphere is far smaller than the wavelength, and a value for a range is a mean over photon energy.", "The lowest plasmon is taken as the first energy at which ε₁ rises through zero with an ε₂ under 2, or under 5 if that zero is sharp. The strongest peak of energy loss can lie far higher. Over 8 eV ε₁ often grazes zero, so the plasmon can be many eV wide, and another zero could have counted. Its energy hasn't been tested against measurement."], "structure": {"cell": {"a": 3.975, "c": 19.686}, "sites": [["Pd", "2a", 0, 0, 0], ["Pd", "4d", 0, 0.5, 0.25], ["Pd", "8g", 0, 0.5, 0.105], ["Sn", "2b", 0, 0, 0.5], ["Si", "4e", 0, 0, 0.1747]], "relaxed_in": "r²SCAN", "starting_structure": "a calculated one from the Alexandria database"}, "values": {"unscreened_plasma_energy_of_free_electrons_eV": 5.31, "least_unscreened_plasma_energy_over_polarisations_eV": 5.19, "polarisation_of_plasmon_and_onset": "none, as they are those of the mean ε", "lowest_plasmon_eV": 16.52, "interband_onset_eV": null, "reflectance_percent": {"450 nm": 54, "550 nm": 56, "633 nm": 58, "650 nm": 58}, "permittivity_at_633_nm": {"ε1": -4.3, "ε2": 19}, "interband_ε2": {"0.5 eV": 71, "0.75 eV": 36, "1 eV": 23, "1.25 eV": 21, "1.5 eV": 21, "2 eV": 18, "3 eV": 10, "5 eV": 6.6}, "plasmonic_quality_−ε1/ε2_at_633_nm": 0.23, "colour_CIELAB": {"L*": 80, "a*": -1, "b*": 2, "C*": 2}, "sunlight_absorbed_by_an_opaque_piece_percent": 38, "daylight_through_a_10_nm_film_percent": 25, "width_of_hyperbolic_range_eV": 0.0, "absorption_of_a_small_sphere_in_water_um2_per_um3": {"400 to 700 nm": 19, "700 to 1350 nm": 6.1}, "mean_interband_ε2_from_800_to_2500_nm": 30}, "ground_state": {"method": "r²SCAN", "program": "dft", "energy_above_hull_meV_per_atom": 17, "magnetic_order": "none"}, "notes_on_the_results": {"notes": ["The free electrons' plasma energy is 5.31 eV (5.2 across c and 5.5 along c). The mean ε₁ first rises through zero at 4.78 eV, but with an ε₂ of 6.4 that is too damped to count as a plasmon. The lowest zero that is sharp, or has little loss, is the plasmon at 16.52 eV.", "The mean ε₂ of the transitions between bands is already over 1 at 0.3 eV, the lowest energy that is looked at, so no onset is given. A clear window, in which it stays under 1 just above the plasmon, is looked for only where the plasmon lies under 5 eV.", "At 633 nm, depending on the polarisation, it reflects 60% across c and 54% along c, a contrast of 6 points.", "The absorption of a small sphere of it in water has no strong, clear peak between 0.5 and 5 eV, but rises to 60 μm² per μm³ by 5 eV. The sphere's plasmon needs ε₁ near −3.5 and a small ε₂.", "From 6.62 eV to 7.93 eV, ε₁ is negative for one polarisation and positive for another, and that is the widest of several such stretches. But to count as hyperbolic it has to be larger in size than ε₂ in both, and no such range is 0.05 eV wide. Within that stretch it comes nearest at 7.40 eV, where ε is 0.33 + 3.9i across c and −0.54 + 3.9i along c."]}, "run_times": {"this_property": ["r²SCAN single point with independent-particle optics (10 atoms, 512 k-points, 159 bands, k·p interpolation between the k-points): 2.4 min on 4 vCPUs (AMD EPYC)."]}}